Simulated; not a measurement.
{"formula": "Nb2Co4Zn3", "space_group": "C2/m", "property": "altermagnetism and spin splitting", "method": {"name": "r²SCAN", "program": "dft", "known_error": "Its classing of a given order agreed with a second analysis for all 137 antiferromagnets in our tests, so it is as sure as the calculated order and structure."}, "notes": ["The remaining notes are on the crystal's structure and ground state.", "r²SCAN puts the magnetic metals Cr, Fe and Co too low in energy beside many of their compounds, so one that has been made can seem unstable, most of all where that element is among its competing phases.", "r²SCAN can give a metal moments that are too large, or that the real one lacks, and can choose the wrong order."], "caution": "The crystal's structure or ground state is in some doubt; see the notes after the results.", "structure": {"cell": {"a": 7.175, "b": 4.247, "c": 7.793, "beta": 88.02}, "sites": [["Nb", "4i", 0.3348, 0, 0.7855], ["Co", "4i", 0, 0, 0.3418], ["Co", "4i", 0.333, 0, 0.1094], ["Zn", "2a", 0, 0, 0], ["Zn", "4i", 0.3313, 0, 0.4328]], "relaxed_in": "r²SCAN", "starting_structure": "a calculated one from the Alexandria database"}, "values": {"is_altermagnet": false, "largest_spin_moment_within_a_sphere_μB": 1.63}, "ground_state": {"method": "r²SCAN", "program": "dft", "energy_above_hull_meV_per_atom": 55, "magnetic_order": "antiferromagnetic"}, "notes_on_the_results": {"notes": ["In the calculated order, spins are parallel out to 2.46 Å, and opposed in all of the Co2–Co2 pairs at 2.89 Å and in all of the Co1–Co2 pairs at 2.95 Å. An element's sites are numbered as they come in the structure. The real crystal's pattern can be another.", "It isn't an altermagnet, since a translation takes one spin's atoms to the other's, which makes the two spins' bands the same at every k-point. None of the orders that were searched is one.", "The remaining notes are on the crystal's structure and ground state.", "Against the structure on which the magnetic orders were first compared, the lowest one's relaxation strains the crystal by up to 2.2%."]}}